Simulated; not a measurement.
{"formula": "CuCrSnSe4", "space_group": "Imma", "property": "altermagnetism and spin splitting", "method": {"name": "r²SCAN", "program": "dft", "known_error": "Its classing of a given order agreed with a second analysis for all 137 antiferromagnets in our tests, so it is as sure as the calculated order and structure."}, "notes": ["The values leave out spin–orbit coupling.", "The remaining notes are on the crystal's structure and ground state.", "r²SCAN can choose the wrong magnetic order, or give one to a crystal that really has none."], "caution": "The crystal's structure or ground state is in some doubt; see the notes after the results.", "structure": {"cell": {"a": 7.544, "b": 7.666, "c": 10.693}, "sites": [["Cu", "4e", 0, 0.25, 0.6333], ["Cr", "4c", 0.25, 0.25, 0.25], ["Sn", "4a", 0, 0, 0], ["Se", "8h", 0, 0.0213, 0.2509], ["Se", "8i", 0.2475, 0.25, 0.4891]], "relaxed_in": "r²SCAN", "starting_structure": "a calculated one from the Materials Project"}, "values": {"is_altermagnet": false, "largest_spin_moment_within_a_sphere_μB": 2.92, "best_other_order_less_best_altermagnet_meV_per_magnetic_atom": -28}, "ground_state": {"method": "r²SCAN", "program": "dft", "energy_above_hull_meV_per_atom": 0, "magnetic_order": "antiferromagnetic"}, "notes_on_the_results": {"notes": ["In the calculated order, spins are parallel out to 3.77 Å, and opposed in all of the Cr–Cr pairs at 6.58 Å and in none at 7.54 Å. The real crystal's pattern can be another.", "It isn't an altermagnet, since a translation takes one spin's atoms to the other's, which makes the two spins' bands the same at every k-point. Of the orders that were searched, the best altermagnet lies 28 meV per Cr higher. That compares the best order of each sort on the structure and k-points of the search's rougher runs, and so leaves out what each gains by relaxing.", "The remaining notes are on the crystal's structure and ground state.", "The ground state's band edges weren't searched for again with spin–orbit coupling, so its gap with that may be too wide.", "Calculated moments can open a gap as narrow as this crystal's in one that is really a metal, as r²SCAN's do in TaSe₂, though a real gap may also be wider."]}}